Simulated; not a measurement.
{"formula": "CeIr3", "space_group": "P6_3/mmc", "property": "a calculation that gave no result", "of": {"calculation": "magnetocrystalline anisotropy", "settings": {"functional": "r2SCAN", "self-consistent": false}}, "method": {"name": "magnetocrystalline anisotropy, for the crystal as relaxed in r²SCAN", "program": "dft"}, "notes": ["The remaining notes are on the crystal's structure and ground state.", "r²SCAN leaves the 4f electron of trivalent Ce at the Fermi level, which can make an insulator a metal. A partly filled 4f shell has several states in r²SCAN, and a calculation can end in one that is up to 0.1 eV per atom above the lowest."], "caution": "The crystal's structure or ground state is in some doubt; see the notes after the results.", "structure": {"cell": {"a": 5.294, "c": 17.586}, "sites": [["Ce", "2c", "1/3", "2/3", 0.25], ["Ce", "4f", "1/3", "2/3", 0.0428], ["Ir", "2a", 0, 0, 0], ["Ir", "2b", 0, 0, 0.25], ["Ir", "2d", "1/3", "2/3", 0.75], ["Ir", "12k", 0.1676, 0.3352, 0.6265]], "relaxed_in": "r²SCAN", "starting_structure": "a calculated one from the Materials Project"}, "ground_state": {"method": "r²SCAN", "program": "dft", "energy_above_hull_meV_per_atom": 0, "magnetic_order": "ferromagnetic", "kind_of_order_is_decided_in_this_method": false}, "notes_on_the_results": {"notes": ["The anisotropy is not settled, since the spins' response to spin–orbit coupling could not be solved.", "The remaining notes are on the crystal's structure and ground state.", "The magnetic order is undecided, since the lowest states are too close to rank with confidence. DFT often gives a metal weak moments that the real one lacks, so this one's may not be real."]}, "run_times": {"this_calculation": ["r²SCAN single point with force-theorem magnetic anisotropy, stopped by an error (24 atoms, 147 k-points, spin-polarised): 3.3 min on 16 vCPUs (Intel Xeon)."]}}